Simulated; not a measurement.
{"formula": "MnSbSe4", "space_group": "P2/m", "property": "magnetic moments under pressure", "method": {"name": "r²SCAN+rVV10, from cells of slightly less and more volume with the shape and atoms relaxed, at 0 K", "program": "dft", "known_error": "In our tests of r²SCAN on three strongly magnetic metals, the net moment's fall with pressure was within 12% of the measured one in two of them, but three times too small in YFe₂, and in 29 crystals whose d ln m/d ln V was 1 or more, another meta-GGA found no magnetic order in half, and typically differed by a factor of two in the rest."}, "notes": ["Its molecules, chains or layers are only weakly bound to one another, so the modulus, and any slope per GPa, is rough.", "The values leave out spin–orbit coupling.", "The remaining notes are on the crystal's structure and ground state.", "Without a U, r²SCAN+rVV10 can turn an insulating sulfide or selenide with moments into a metal, as r²SCAN did GaV₄S₈ in our tests, though most such metals had no gap in HSE06 either.", "r²SCAN+rVV10 can give a metal moments that are too large, or that the real one lacks, and can choose the wrong order."], "structure": {"cell": {"a": 5.903, "b": 3.71, "c": 6.495, "beta": 91.31}, "sites": [["Mn", "1a", 0, 0, 0], ["Sb", "1f", 0, 0.5, 0.5], ["Se", "2m", 0.262, 0, 0.3093], ["Se", "2n", 0.2426, 0.5, 0.8593]], "relaxed_in": "r²SCAN+rVV10", "starting_structure": "a calculated one from the Alexandria database"}, "values": {"log_moment_slope_with_log_volume": 0.19, "hydrostatic_bulk_modulus_GPa": 28.6}, "ground_state": {"method": "r²SCAN+rVV10", "program": "dft", "energy_above_hull_meV_per_atom": 37, "magnetic_order": "ferromagnetic"}, "notes_on_the_results": {"notes": ["With 2% less and more volume (steps of 0.02 in ln V), and the shape and atoms relaxed, in the same magnetic order, the pressure changes by +0.63 and −0.52 GPa, which is a bulk modulus of 28.6 GPa. Each 1% of volume changes a by 0.83%, b by 0.11% and c by 0.06%, and the angles too.", "The integral of the spin density's size, which is 0.72 μB per atom, changes by −0.35% when squeezed and by +0.40% when stretched, so d ln m/d ln V is 0.19. The net moment changes by −0.004 and +0.001 μB per formula unit."]}, "run_times": {"this_property": ["r²SCAN+rVV10 relaxation in a fixed cell, 7 runs (6 atoms, 616 k-points, spin-polarised): from 10 s (1 step) to 62 s (4 steps) on 16 vCPUs, summing to 3.6 min."]}}